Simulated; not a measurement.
{"material": "amorphous Hf₀.₅Sc₀.₅O₁.₀₇N₀.₄₆ on GaN", "family": "amorphous insulators on GaN and silicon carbide", "design": {"channel": "GaN", "host": "Sc", "guest": "Hf", "share": 0.5, "nitrogen": 0.3}, "what": "one periodic stack of amorphous Hf₀.₅Sc₀.₅O₁.₀₇N₀.₄₆ and GaN(0001), with two interfaces", "formula": "Ga120Hf22Sc22H18N142O53", "method": "Quenched from the melt with the learned potential PET-MAD, and partly relaxed in r²SCAN with the channel's inner planes held. The barriers use this stack's line-up, HSE06 edges for the channel, and dielectric-dependent PBE0 edges for the vibrating glass. The channel is two mirrored halves, whose backs are capped with hydrogen and face each other across a gap.", "check_against_measurements": {"summary": "Barriers for holes were compared with 18 photoemission values from three groups, mostly of simple oxides on GaN. A change of insulator within one group's values was 0.63 eV off, against 1.03 eV for predicting no change, but among the metal oxides alone it was hardly better than predicting no change. Barriers for electrons failed the same check (1.6 eV off, no better than no change), and oxynitrides, the interface's own dipole and the other properties are unchecked.", "properties": {"barrier for holes": {"bar": "missed, with an error in a change of 0.63 eV, where 0.5 was allowed and predicting no change gives 1.03", "least_change_taken_as_resolved": "0.65 eV"}}, "failed": {"barrier for electrons": "an error in a change of 1.63 eV, against a bar of 0.50 and 1.60 for predicting no change"}}, "known_limit": "Against 12 measured cases on GaN and SiC, ten of this method's conduction edges were within about 0.8 eV, as often high as low. MgO's was about 3 eV too low, and that of an oxide of Al and Ti 1.5 eV too high. So a change in the barrier for electrons between insulators was no better than predicting none.", "caveats": ["By our own rule, a cell is partly crystallised if its cations' strongest Bragg peak is over half a perfect crystal's. Glassy ones have 0.15 to 0.4 of it, and some lie between.", "The hybrid's gaps of these glasses can miss those of real films by about 2 eV either way. Silica's is 9.9 eV against a measured 8.9 (Afanas'ev and Stesmans, 2000), and MgO's barriers on GaN are 2.3 eV for holes and 0.1 for electrons, against a measured 1.2 and 2.8 (Supardan and colleagues, 2019)."], "against_photoemission": "This very pair wasn't compared. In the check's HfO₂ on GaN, the barrier for holes is 0.31 eV above the median of 2 series of measurements (whose values span 1.3 eV). Nitrogen moves the valence edge, and this design may miss by another amount.", "quench_ps": 13.8, "partly_crystallised": false, "strongest_bragg_peak_of_the_cations": 0.315, "barriers_ev": {"electrons": 1.197, "holes": -0.198}, "r2scan_gap_at_one_k_point_ev": 1.808, "largest_force_left_ev_angstrom": 0.042, "structure_from_learned_potential": {"lattice_angstrom": [[9.567, 5.524, 0.0], [-9.567, 5.524, 0.0], [0.0, 0.0, 44.925]], "sites_fractional": [["Ga", 0.9993, 0.497, 0.6215], ["Ga", 0.1666, 0.8313, 0.6238], ["Ga", 0.9975, 0.9958, 0.624], ["Ga", 0.167, 0.3304, 0.6249], ["Ga", 0.3307, 0.6654, 0.623], ["Ga", 0.3335, 0.1667, 0.624], ["Ga", 0.4994, 0.5011, 0.6255], ["Ga", 0.6646, 0.8301, 0.6256], ["Ga", 0.4983, 0.0001, 0.6257], ["Ga", 0.6628, 0.3288, 0.624], ["Ga", 0.8335, 0.667, 0.6238], ["Ga", 0.8303, 0.1623, 0.6233], ["N", 0.165, 0.6644, 0.609], ["N", 0.3341, 0.0013, 0.6102], ["N", 0.1656, 0.1641, 0.6108], ["N", 0.3322, 0.4975, 0.6101], ["N", 0.499, 0.8335, 0.6108], ["N", 0.4986, 0.3341, 0.611], ["N", 0.6648, 0.6643, 0.6104], ["N", 0.8315, 0.9961, 0.6103], ["N", 0.6644, 0.1643, 0.6095], ["N", 0.8302, 0.4972, 0.6105], ["N", 0.9995, 0.8319, 0.6091], ["N", 0.0001, 0.3289, 0.6101], ["Ga", 0.1669, 0.6669, 0.566], ["Ga", 0.334, 0.0003, 0.5668], ["Ga", 0.1664, 0.1663, 0.5668], ["Ga", 0.3334, 0.4995, 0.5667], ["Ga", 0.5004, 0.834, 0.5671], ["Ga", 0.4999, 0.3338, 0.5669], ["Ga", 0.6662, 0.6664, 0.5669], ["Ga", 0.833, 0.9991, 0.5668], ["Ga", 0.666, 0.166, 0.5665], ["Ga", 0.8325, 0.4998, 0.5666], ["Ga", 0.0, 0.8333, 0.5663], ["Ga", 0.0003, 0.3322, 0.5664], ["N", 0.0, 0.5, 0.5525], ["N", 0.1667, 0.8333, 0.5525], ["N", 0.0, 0.0, 0.5525], ["N", 0.1667, 0.3333, 0.5525], ["N", 0.3333, 0.6667, 0.5525], ["N", 0.3333, 0.1667, 0.5525], ["N", 0.5, 0.5, 0.5525], ["N", 0.6667, 0.8333, 0.5525], ["N", 0.5, 0.0, 0.5525], ["N", 0.6667, 0.3333, 0.5525], ["N", 0.8333, 0.6667, 0.5525], ["N", 0.8333, 0.1667, 0.5525], ["Ga", 0.0, 0.5, 0.5089], ["Ga", 0.1667, 0.8333, 0.5089], ["Ga", 0.0, 0.0, 0.5089], ["Ga", 0.1667, 0.3333, 0.5089], ["Ga", 0.3333, 0.6667, 0.5089], ["Ga", 0.3333, 0.1667, 0.5089], ["Ga", 0.5, 0.5, 0.5089], ["Ga", 0.6667, 0.8333, 0.5089], ["Ga", 0.5, 0.0, 0.5089], ["Ga", 0.6667, 0.3333, 0.5089], ["Ga", 0.8333, 0.6667, 0.5089], ["Ga", 0.8333, 0.1667, 0.5089], ["N", 0.1667, 0.6667, 0.4947], ["N", 0.3333, 1.0, 0.4947], ["N", 0.1667, 0.1667, 0.4947], ["N", 0.3333, 0.5, 0.4947], ["N", 0.5, 0.8333, 0.4947], ["N", 0.5, 0.3333, 0.4947], ["N", 0.6667, 0.6667, 0.4947], ["N", 0.8333, 1.0, 0.4947], ["N", 0.6667, 0.1667, 0.4947], ["N", 0.8333, 0.5, 0.4947], ["N", 0.0, 0.8333, 0.4947], ["N", 1.0, 0.3333, 0.4947], ["Ga", 0.1667, 0.6667, 0.4511], ["Ga", 0.3333, 1.0, 0.4511], ["Ga", 0.1667, 0.1667, 0.4511], ["Ga", 0.3333, 0.5, 0.4511], ["Ga", 0.5, 0.8333, 0.4511], ["Ga", 0.5, 0.3333, 0.4511], ["Ga", 0.6667, 0.6667, 0.4511], ["Ga", 0.8333, 1.0, 0.4511], ["Ga", 0.6667, 0.1667, 0.4511], ["Ga", 0.8333, 0.5, 0.4511], ["Ga", 0.0, 0.8333, 0.4511], ["Ga", 1.0, 0.3333, 0.4511], ["N", 0.0, 0.5, 0.4369], ["N", 0.1667, 0.8333, 0.4369], ["N", 0.0, 0.0, 0.4369], ["N", 0.1667, 0.3333, 0.4369], ["N", 0.3333, 0.6667, 0.4369], ["N", 0.3333, 0.1667, 0.4369], ["N", 0.5, 0.5, 0.4369], ["N", 0.6667, 0.8333, 0.4369], ["N", 0.5, 0.0, 0.4369], ["N", 0.6667, 0.3333, 0.4369], ["N", 0.8333, 0.6667, 0.4369], ["N", 0.8333, 0.1667, 0.4369], ["Ga", 0.0, 0.5, 0.3933], ["Ga", 0.1667, 0.8333, 0.3933], ["Ga", 0.0, 0.0, 0.3933], ["Ga", 0.1667, 0.3333, 0.3933], ["Ga", 0.3333, 0.6667, 0.3933], ["Ga", 0.3333, 0.1667, 0.3933], ["Ga", 0.5, 0.5, 0.3933], ["Ga", 0.6667, 0.8333, 0.3933], ["Ga", 0.5, 0.0, 0.3933], ["Ga", 0.6667, 0.3333, 0.3933], ["Ga", 0.8333, 0.6667, 0.3933], ["Ga", 0.8333, 0.1667, 0.3933], ["N", 0.1667, 0.6667, 0.379], ["N", 0.3333, 1.0, 0.379], ["N", 0.1667, 0.1667, 0.379], ["N", 0.3333, 0.5, 0.379], ["N", 0.5, 0.8333, 0.379], ["N", 0.5, 0.3333, 0.379], ["N", 0.6667, 0.6667, 0.379], ["N", 0.8333, 1.0, 0.379], ["N", 0.6667, 0.1667, 0.379], ["N", 0.8333, 0.5, 0.379], ["N", 0.0, 0.8333, 0.379], ["N", 1.0, 0.3333, 0.379], ["H", 0.3333, 1.0, 0.3563], ["H", 0.1667, 0.1667, 0.3563], ["H", 0.3333, 0.5, 0.3563], ["H", 0.5, 0.8333, 0.3563], ["H", 0.6667, 0.6667, 0.3563], ["H", 0.6667, 0.1667, 0.3563], ["H", 0.8333, 0.5, 0.3563], ["H", 0.0, 0.8333, 0.3563], ["H", 1.0, 0.3333, 0.3563], ["Ga", 0.003, 0.504, 0.0069], ["Ga", 0.1657, 0.8383, 0.0021], ["Ga", 0.0014, 0.0003, 0.0012], ["Ga", 0.1656, 0.3336, 0.0024], ["Ga", 0.3271, 0.6661, 0.9985], ["Ga", 0.3344, 0.1717, 0.9958], ["Ga", 0.4979, 0.5034, 0.0017], ["Ga", 0.664, 0.8365, 0.0025], ["Ga", 0.4926, 0.9964, 0.9971], ["Ga", 0.6629, 0.3325, 0.0063], ["Ga", 0.8355, 0.6748, 0.9962], ["Ga", 0.8308, 0.1667, 0.9951], ["N", 0.1646, 0.6711, 0.0163], ["N", 0.3336, 0.0064, 0.0136], ["N", 0.1692, 0.1681, 0.0144], ["N", 0.3311, 0.5024, 0.0149], ["N", 0.4936, 0.8325, 0.0144], ["N", 0.4996, 0.3371, 0.0148], ["N", 0.6691, 0.6689, 0.0141], ["N", 0.8342, 0.0055, 0.0138], ["N", 0.6645, 0.165, 0.0127], ["N", 0.8323, 0.5035, 0.0119], ["N", 0.996, 0.8316, 0.0151], ["N", 0.9939, 0.3319, 0.014], ["Ga", 0.1687, 0.669, 0.0593], ["Ga", 0.3344, 0.0021, 0.0571], ["Ga", 0.1679, 0.1662, 0.0576], ["Ga", 0.3332, 0.5011, 0.0581], ["Ga", 0.4985, 0.8332, 0.0576], ["Ga", 0.4975, 0.3329, 0.0585], ["Ga", 0.6676, 0.6672, 0.0576], ["Ga", 0.8341, 0.0012, 0.0574], ["Ga", 0.6665, 0.1639, 0.0574], ["Ga", 0.8331, 0.5022, 0.0587], ["Ga", 0.9993, 0.833, 0.058], ["Ga", 0.9986, 0.3309, 0.0583], ["N", 0.0, 0.5, 0.0721], ["N", 0.1667, 0.8333, 0.0721], ["N", 0.0, 0.0, 0.0721], ["N", 0.1667, 0.3333, 0.0721], ["N", 0.3333, 0.6667, 0.0721], ["N", 0.3333, 0.1667, 0.0721], ["N", 0.5, 0.5, 0.0721], ["N", 0.6667, 0.8333, 0.0721], ["N", 0.5, 0.0, 0.0721], ["N", 0.6667, 0.3333, 0.0721], ["N", 0.8333, 0.6667, 0.0721], ["N", 0.8333, 0.1667, 0.0721], ["Ga", 0.0, 0.5, 0.1156], ["Ga", 0.1667, 0.8333, 0.1156], ["Ga", 0.0, 0.0, 0.1156], ["Ga", 0.1667, 0.3333, 0.1156], ["Ga", 0.3333, 0.6667, 0.1156], ["Ga", 0.3333, 0.1667, 0.1156], ["Ga", 0.5, 0.5, 0.1156], ["Ga", 0.6667, 0.8333, 0.1156], ["Ga", 0.5, 0.0, 0.1156], ["Ga", 0.6667, 0.3333, 0.1156], ["Ga", 0.8333, 0.6667, 0.1156], ["Ga", 0.8333, 0.1667, 0.1156], ["N", 0.1667, 0.6667, 0.1299], ["N", 0.3333, 1.0, 0.1299], ["N", 0.1667, 0.1667, 0.1299], ["N", 0.3333, 0.5, 0.1299], ["N", 0.5, 0.8333, 0.1299], ["N", 0.5, 0.3333, 0.1299], ["N", 0.6667, 0.6667, 0.1299], ["N", 0.8333, 1.0, 0.1299], ["N", 0.6667, 0.1667, 0.1299], ["N", 0.8333, 0.5, 0.1299], ["N", 0.0, 0.8333, 0.1299], ["N", 1.0, 0.3333, 0.1299], ["Ga", 0.1667, 0.6667, 0.1734], ["Ga", 0.3333, 1.0, 0.1734], ["Ga", 0.1667, 0.1667, 0.1734], ["Ga", 0.3333, 0.5, 0.1734], ["Ga", 0.5, 0.8333, 0.1734], ["Ga", 0.5, 0.3333, 0.1734], ["Ga", 0.6667, 0.6667, 0.1734], ["Ga", 0.8333, 1.0, 0.1734], ["Ga", 0.6667, 0.1667, 0.1734], ["Ga", 0.8333, 0.5, 0.1734], ["Ga", 0.0, 0.8333, 0.1734], ["Ga", 1.0, 0.3333, 0.1734], ["N", 0.0, 0.5, 0.1877], ["N", 0.1667, 0.8333, 0.1877], ["N", 0.0, 0.0, 0.1877], ["N", 0.1667, 0.3333, 0.1877], ["N", 0.3333, 0.6667, 0.1877], ["N", 0.3333, 0.1667, 0.1877], ["N", 0.5, 0.5, 0.1877], ["N", 0.6667, 0.8333, 0.1877], ["N", 0.5, 0.0, 0.1877], ["N", 0.6667, 0.3333, 0.1877], ["N", 0.8333, 0.6667, 0.1877], ["N", 0.8333, 0.1667, 0.1877], ["Ga", 0.0, 0.5, 0.2312], ["Ga", 0.1667, 0.8333, 0.2312], ["Ga", 0.0, 0.0, 0.2312], ["Ga", 0.1667, 0.3333, 0.2312], ["Ga", 0.3333, 0.6667, 0.2312], ["Ga", 0.3333, 0.1667, 0.2312], ["Ga", 0.5, 0.5, 0.2312], ["Ga", 0.6667, 0.8333, 0.2312], ["Ga", 0.5, 0.0, 0.2312], ["Ga", 0.6667, 0.3333, 0.2312], ["Ga", 0.8333, 0.6667, 0.2312], ["Ga", 0.8333, 0.1667, 0.2312], ["N", 0.1667, 0.6667, 0.2455], ["N", 0.3333, 1.0, 0.2455], ["N", 0.1667, 0.1667, 0.2455], ["N", 0.3333, 0.5, 0.2455], ["N", 0.5, 0.8333, 0.2455], ["N", 0.5, 0.3333, 0.2455], ["N", 0.6667, 0.6667, 0.2455], ["N", 0.8333, 1.0, 0.2455], ["N", 0.6667, 0.1667, 0.2455], ["N", 0.8333, 0.5, 0.2455], ["N", 0.0, 0.8333, 0.2455], ["N", 1.0, 0.3333, 0.2455], ["H", 0.3333, 1.0, 0.2682], ["H", 0.1667, 0.1667, 0.2682], ["H", 0.3333, 0.5, 0.2682], ["H", 0.5, 0.8333, 0.2682], ["H", 0.6667, 0.6667, 0.2682], ["H", 0.6667, 0.1667, 0.2682], ["H", 0.8333, 0.5, 0.2682], ["H", 0.0, 0.8333, 0.2682], ["H", 1.0, 0.3333, 0.2682], ["N", 0.1671, 0.8309, 0.6649], ["Sc", 0.4807, 0.6765, 0.6896], ["N", 0.0204, 0.4432, 0.906], ["O", 0.0509, 0.4189, 0.8452], ["O", 0.572, 0.3711, 0.8408], ["O", 0.6165, 0.0994, 0.9023], ["O", 0.0972, 0.493, 0.7802], ["O", 0.9955, 0.4846, 0.6635], ["N", 0.8408, 0.4914, 0.7109], ["O", 0.6519, 0.3074, 0.6655], ["O", 0.2, 0.2397, 0.7356], ["N", 0.1841, 0.2701, 0.9087], ["N", 0.4194, 0.6526, 0.7734], ["Hf", 0.3857, 0.366, 0.9273], ["Sc", 0.9572, 0.3112, 0.8078], ["Sc", 0.8358, 0.9513, 0.8781], ["O", 0.6657, 0.1653, 0.716], ["O", 0.0183, 0.8419, 0.7134], ["Hf", 0.367, 0.2395, 0.7614], ["O", 0.9921, 0.3349, 0.7157], ["N", 0.8281, 0.1599, 0.9524], ["Sc", 0.0139, 0.1388, 0.9354], ["O", 0.3582, 0.5425, 0.9089], ["O", 0.1628, 0.7028, 0.844], ["Hf", 0.8278, 0.826, 0.6906], ["Sc", 0.0676, 0.2887, 0.873], ["Hf", 0.8206, 0.3243, 0.6876], ["Sc", 0.3818, 0.3601, 0.8352], ["O", 0.8485, 0.6849, 0.6649], ["N", 0.8408, 0.6941, 0.953], ["O", 0.135, 0.625, 0.7158], ["Hf", 0.6612, 0.6783, 0.9385], ["Hf", 0.0891, 0.671, 0.8005], ["O", 0.2308, 0.0686, 0.7849], ["Hf", 0.6871, 0.4847, 0.7366], ["O", 0.7303, 0.6865, 0.726], ["O", 0.8299, 0.9955, 0.7121], ["Sc", 0.1477, 0.9031, 0.7544], ["O", 0.9903, 0.6754, 0.7604], ["Hf", 0.4266, 0.8204, 0.7577], ["N", 0.7385, 0.7956, 0.8003], ["Sc", 0.0865, 0.025, 0.8212], ["O", 0.6771, 0.3427, 0.9251], ["Hf", 0.6729, 0.1155, 0.8572], ["O", 0.5002, 0.522, 0.9604], ["O", 0.3003, 0.0362, 0.7233], ["Sc", 0.2654, 0.4648, 0.7612], ["Hf", 0.9777, 0.1312, 0.7381], ["N", 0.3759, 0.2195, 0.9556], ["Sc", 0.9755, 0.4929, 0.7434], ["O", 0.4691, 0.9953, 0.8458], ["Hf", 0.1844, 0.4793, 0.9325], ["Sc", 0.6599, 0.9934, 0.6893], ["O", 0.5914, 0.9648, 0.779], ["Sc", 0.8498, 0.764, 0.7671], ["O", 0.4338, 0.2682, 0.8936], ["O", 0.319, 0.6438, 0.6641], ["O", 0.0111, 0.8146, 0.8038], ["O", 0.02, 0.9935, 0.9606], ["Hf", 0.0227, 0.8347, 0.932], ["O", 0.9308, 0.8944, 0.8496], ["O", 0.9622, 0.1319, 0.8213], ["O", 0.3339, 0.1744, 0.668], ["Sc", 0.4949, 0.1597, 0.6935], ["Hf", 0.6514, 0.4184, 0.885], ["N", 0.3655, 0.3851, 0.7897], ["Hf", 0.7082, 0.3883, 0.807], ["O", 0.0019, 0.9868, 0.666], ["O", 0.4756, 0.574, 0.8415], ["N", 0.4928, 0.332, 0.7225], ["O", 0.8138, 0.1606, 0.6642], ["O", 0.0098, 0.9785, 0.9048], ["Hf", 0.1682, 0.9826, 0.6856], ["N", 0.8732, 0.1448, 0.8896], ["O", 0.9804, 0.972, 0.7604], ["Sc", 0.3043, 0.8184, 0.9362], ["O", 0.3886, 0.796, 0.8942], ["Hf", 0.3489, 0.3541, 0.6947], ["O", 0.1819, 0.334, 0.6669], ["N", 0.2632, 0.6441, 0.9593], ["N", 0.3266, 0.507, 0.7158], ["O", 0.8264, 0.6017, 0.8733], ["Sc", 0.6879, 0.1676, 0.7636], ["Hf", 0.7721, 0.9957, 0.8033], ["Sc", 0.8485, 0.7088, 0.8324], ["O", 0.6661, 0.8149, 0.9037], ["N", 0.6645, 0.8235, 0.6678], ["Hf", 0.2778, 0.8747, 0.8705], ["O", 0.1584, 0.8372, 0.9609], ["Hf", 0.5464, 0.612, 0.7977], ["O", 0.5092, 0.1948, 0.7824], ["Sc", 0.3711, 0.0223, 0.8088], ["O", 0.4865, 0.5027, 0.6674], ["N", 0.2738, 0.8437, 0.7797], ["Sc", 0.4772, 0.144, 0.9293], ["Sc", 0.6444, 0.9758, 0.9343], ["O", 0.0927, 0.7389, 0.8989], ["O", 0.147, 0.3255, 0.9617], ["N", 0.8731, 0.1659, 0.7692], ["Sc", 0.0048, 0.6663, 0.6881], ["O", 0.1946, 0.2259, 0.8498], ["N", 0.8981, 0.5361, 0.822], ["Sc", 0.4793, 0.6849, 0.8811], ["O", 0.5807, 0.5362, 0.9047], ["O", 0.775, 0.3775, 0.7635], ["Hf", 0.1649, 0.4919, 0.6902], ["O", 0.5013, 0.8394, 0.7161], ["Sc", 0.2197, 0.1136, 0.8853], ["Hf", 0.8227, 0.2786, 0.9159], ["O", 0.694, 0.9503, 0.8461], ["N", 0.676, 0.538, 0.7814], ["O", 0.7794, 0.338, 0.8721], ["N", 0.483, 0.9833, 0.9552], ["O", 0.2935, 0.9904, 0.9082], ["N", 0.2379, 0.0093, 0.8458], ["Hf", 0.9872, 0.5464, 0.8683], ["O", 0.6533, 0.8313, 0.9613], ["O", 0.5063, 0.0163, 0.667], ["N", 0.74, 0.2113, 0.8155]]}, "structure_after_r2scan": {"lattice_angstrom": [[9.567, 5.524, 0.0], [-9.567, 5.524, 0.0], [0.0, 0.0, 44.925]], "sites_fractional": [["Ga", 0.001, 0.4984, 0.6219], ["Ga", 0.1678, 0.8328, 0.6246], ["Ga", 0.9993, 0.9969, 0.6245], ["Ga", 0.169, 0.3315, 0.6252], ["Ga", 0.3329, 0.666, 0.6234], ["Ga", 0.3352, 0.1671, 0.6243], ["Ga", 0.5009, 0.5016, 0.6257], ["Ga", 0.6669, 0.8309, 0.6261], ["Ga", 0.5008, 0.0008, 0.6259], ["Ga", 0.6649, 0.3296, 0.6244], ["Ga", 0.8353, 0.6682, 0.6246], ["Ga", 0.8322, 0.1634, 0.6236], ["N", 0.167, 0.6659, 0.6095], ["N", 0.336, 0.0019, 0.6104], ["N", 0.1672, 0.1648, 0.6109], ["N", 0.3341, 0.4984, 0.6101], ["N", 0.5009, 0.8339, 0.611], ["N", 0.5003, 0.3345, 0.6111], ["N", 0.6668, 0.6648, 0.6107], ["N", 0.8336, 0.9973, 0.6105], ["N", 0.6664, 0.1653, 0.6095], ["N", 0.8321, 0.4985, 0.6107], ["N", 0.0007, 0.8329, 0.6094], ["N", 0.0021, 0.3305, 0.6103], ["Ga", 0.1672, 0.6673, 0.5664], ["Ga", 0.3342, 0.0003, 0.5671], ["Ga", 0.1666, 0.1663, 0.5671], ["Ga", 0.3336, 0.4996, 0.5669], ["Ga", 0.5007, 0.8341, 0.5673], ["Ga", 0.5001, 0.3339, 0.5671], ["Ga", 0.6666, 0.6666, 0.5672], ["Ga", 0.8332, 0.9992, 0.567], ["Ga", 0.6661, 0.1661, 0.5667], ["Ga", 0.8326, 0.5001, 0.5669], ["Ga", 0.0001, 0.8333, 0.5667], ["Ga", 0.0005, 0.3325, 0.5667], ["N", 0.0, 0.5, 0.5525], ["N", 0.1667, 0.8333, 0.5525], ["N", 0.0, 0.0, 0.5525], ["N", 0.1667, 0.3333, 0.5525], ["N", 0.3333, 0.6667, 0.5525], ["N", 0.3333, 0.1667, 0.5525], ["N", 0.5, 0.5, 0.5525], ["N", 0.6667, 0.8333, 0.5525], ["N", 0.5, 0.0, 0.5525], ["N", 0.6667, 0.3333, 0.5525], ["N", 0.8333, 0.6667, 0.5525], ["N", 0.8333, 0.1667, 0.5525], ["Ga", 0.0, 0.5, 0.5089], ["Ga", 0.1667, 0.8333, 0.5089], ["Ga", 0.0, 0.0, 0.5089], ["Ga", 0.1667, 0.3333, 0.5089], ["Ga", 0.3333, 0.6667, 0.5089], ["Ga", 0.3333, 0.1667, 0.5089], ["Ga", 0.5, 0.5, 0.5089], ["Ga", 0.6667, 0.8333, 0.5089], ["Ga", 0.5, 0.0, 0.5089], ["Ga", 0.6667, 0.3333, 0.5089], ["Ga", 0.8333, 0.6667, 0.5089], ["Ga", 0.8333, 0.1667, 0.5089], ["N", 0.1667, 0.6667, 0.4947], ["N", 0.3333, 1.0, 0.4947], ["N", 0.1667, 0.1667, 0.4947], ["N", 0.3333, 0.5, 0.4947], ["N", 0.5, 0.8333, 0.4947], ["N", 0.5, 0.3333, 0.4947], ["N", 0.6667, 0.6667, 0.4947], ["N", 0.8333, 1.0, 0.4947], ["N", 0.6667, 0.1667, 0.4947], ["N", 0.8333, 0.5, 0.4947], ["N", 0.0, 0.8333, 0.4947], ["N", 1.0, 0.3333, 0.4947], ["Ga", 0.1667, 0.6667, 0.4511], ["Ga", 0.3333, 1.0, 0.4511], ["Ga", 0.1667, 0.1667, 0.4511], ["Ga", 0.3333, 0.5, 0.4511], ["Ga", 0.5, 0.8333, 0.4511], ["Ga", 0.5, 0.3333, 0.4511], ["Ga", 0.6667, 0.6667, 0.4511], ["Ga", 0.8333, 1.0, 0.4511], ["Ga", 0.6667, 0.1667, 0.4511], ["Ga", 0.8333, 0.5, 0.4511], ["Ga", 0.0, 0.8333, 0.4511], ["Ga", 1.0, 0.3333, 0.4511], ["N", 0.0, 0.5, 0.4369], ["N", 0.1667, 0.8333, 0.4369], ["N", 0.0, 0.0, 0.4369], ["N", 0.1667, 0.3333, 0.4369], ["N", 0.3333, 0.6667, 0.4369], ["N", 0.3333, 0.1667, 0.4369], ["N", 0.5, 0.5, 0.4369], ["N", 0.6667, 0.8333, 0.4369], ["N", 0.5, 0.0, 0.4369], ["N", 0.6667, 0.3333, 0.4369], ["N", 0.8333, 0.6667, 0.4369], ["N", 0.8333, 0.1667, 0.4369], ["Ga", 0.0, 0.5, 0.3933], ["Ga", 0.1667, 0.8333, 0.3933], ["Ga", 0.0, 0.0, 0.3933], ["Ga", 0.1667, 0.3333, 0.3933], ["Ga", 0.3333, 0.6667, 0.3933], ["Ga", 0.3333, 0.1667, 0.3933], ["Ga", 0.5, 0.5, 0.3933], ["Ga", 0.6667, 0.8333, 0.3933], ["Ga", 0.5, 0.0, 0.3933], ["Ga", 0.6667, 0.3333, 0.3933], ["Ga", 0.8333, 0.6667, 0.3933], ["Ga", 0.8333, 0.1667, 0.3933], ["N", 0.1667, 0.6667, 0.379], ["N", 0.3333, 1.0, 0.379], ["N", 0.1667, 0.1667, 0.379], ["N", 0.3333, 0.5, 0.379], ["N", 0.5, 0.8333, 0.379], ["N", 0.5, 0.3333, 0.379], ["N", 0.6667, 0.6667, 0.379], ["N", 0.8333, 1.0, 0.379], ["N", 0.6667, 0.1667, 0.379], ["N", 0.8333, 0.5, 0.379], ["N", 0.0, 0.8333, 0.379], ["N", 1.0, 0.3333, 0.379], ["H", 0.3333, 1.0, 0.3563], ["H", 0.1667, 0.1667, 0.3563], ["H", 0.3333, 0.5, 0.3563], ["H", 0.5, 0.8333, 0.3563], ["H", 0.6667, 0.6667, 0.3563], ["H", 0.6667, 0.1667, 0.3563], ["H", 0.8333, 0.5, 0.3563], ["H", 0.0, 0.8333, 0.3563], ["H", 1.0, 0.3333, 0.3563], ["Ga", 0.0074, 0.5044, 0.005], ["Ga", 0.1671, 0.8378, 0.0019], ["Ga", 0.0022, 0.9993, 0.0006], ["Ga", 0.1665, 0.3314, 0.0017], ["Ga", 0.3272, 0.6641, 0.9983], ["Ga", 0.3362, 0.1707, 0.9953], ["Ga", 0.4991, 0.5018, 0.0017], ["Ga", 0.6646, 0.8349, 0.0021], ["Ga", 0.4932, 0.9941, 0.9965], ["Ga", 0.6638, 0.3315, 0.0051], ["Ga", 0.8368, 0.6736, 0.9961], ["Ga", 0.8318, 0.1646, 0.9947], ["N", 0.1664, 0.6716, 0.0163], ["N", 0.3352, 0.0054, 0.0136], ["N", 0.1701, 0.1665, 0.0143], ["N", 0.3317, 0.5004, 0.0147], ["N", 0.4946, 0.8306, 0.0142], ["N", 0.501, 0.3361, 0.0149], ["N", 0.67, 0.6679, 0.0142], ["N", 0.8349, 0.0034, 0.0137], ["N", 0.6652, 0.164, 0.0124], ["N", 0.8348, 0.5024, 0.0118], ["N", 0.9975, 0.8312, 0.015], ["N", 0.996, 0.3316, 0.0137], ["Ga", 0.1684, 0.6688, 0.059], ["Ga", 0.3346, 0.002, 0.0568], ["Ga", 0.168, 0.166, 0.0573], ["Ga", 0.3331, 0.5008, 0.0578], ["Ga", 0.4984, 0.833, 0.0573], ["Ga", 0.4979, 0.3328, 0.0582], ["Ga", 0.6678, 0.6672, 0.0575], ["Ga", 0.8342, 0.001, 0.0571], ["Ga", 0.6664, 0.1639, 0.057], ["Ga", 0.8337, 0.5021, 0.0579], ["Ga", 0.9994, 0.833, 0.0578], ["Ga", 0.9987, 0.3312, 0.0577], ["N", 0.0, 0.5, 0.0721], ["N", 0.1667, 0.8333, 0.0721], ["N", 0.0, 0.0, 0.0721], ["N", 0.1667, 0.3333, 0.0721], ["N", 0.3333, 0.6667, 0.0721], ["N", 0.3333, 0.1667, 0.0721], ["N", 0.5, 0.5, 0.0721], ["N", 0.6667, 0.8333, 0.0721], ["N", 0.5, 0.0, 0.0721], ["N", 0.6667, 0.3333, 0.0721], ["N", 0.8333, 0.6667, 0.0721], ["N", 0.8333, 0.1667, 0.0721], ["Ga", 0.0, 0.5, 0.1156], ["Ga", 0.1667, 0.8333, 0.1156], ["Ga", 0.0, 0.0, 0.1156], ["Ga", 0.1667, 0.3333, 0.1156], ["Ga", 0.3333, 0.6667, 0.1156], ["Ga", 0.3333, 0.1667, 0.1156], ["Ga", 0.5, 0.5, 0.1156], ["Ga", 0.6667, 0.8333, 0.1156], ["Ga", 0.5, 0.0, 0.1156], ["Ga", 0.6667, 0.3333, 0.1156], ["Ga", 0.8333, 0.6667, 0.1156], ["Ga", 0.8333, 0.1667, 0.1156], ["N", 0.1667, 0.6667, 0.1299], ["N", 0.3333, 1.0, 0.1299], ["N", 0.1667, 0.1667, 0.1299], ["N", 0.3333, 0.5, 0.1299], ["N", 0.5, 0.8333, 0.1299], ["N", 0.5, 0.3333, 0.1299], ["N", 0.6667, 0.6667, 0.1299], ["N", 0.8333, 1.0, 0.1299], ["N", 0.6667, 0.1667, 0.1299], ["N", 0.8333, 0.5, 0.1299], ["N", 0.0, 0.8333, 0.1299], ["N", 1.0, 0.3333, 0.1299], ["Ga", 0.1667, 0.6667, 0.1734], ["Ga", 0.3333, 1.0, 0.1734], ["Ga", 0.1667, 0.1667, 0.1734], ["Ga", 0.3333, 0.5, 0.1734], ["Ga", 0.5, 0.8333, 0.1734], ["Ga", 0.5, 0.3333, 0.1734], ["Ga", 0.6667, 0.6667, 0.1734], ["Ga", 0.8333, 1.0, 0.1734], ["Ga", 0.6667, 0.1667, 0.1734], ["Ga", 0.8333, 0.5, 0.1734], ["Ga", 0.0, 0.8333, 0.1734], ["Ga", 1.0, 0.3333, 0.1734], ["N", 0.0, 0.5, 0.1877], ["N", 0.1667, 0.8333, 0.1877], ["N", 0.0, 0.0, 0.1877], ["N", 0.1667, 0.3333, 0.1877], ["N", 0.3333, 0.6667, 0.1877], ["N", 0.3333, 0.1667, 0.1877], ["N", 0.5, 0.5, 0.1877], ["N", 0.6667, 0.8333, 0.1877], ["N", 0.5, 0.0, 0.1877], ["N", 0.6667, 0.3333, 0.1877], ["N", 0.8333, 0.6667, 0.1877], ["N", 0.8333, 0.1667, 0.1877], ["Ga", 0.0, 0.5, 0.2312], ["Ga", 0.1667, 0.8333, 0.2312], ["Ga", 0.0, 0.0, 0.2312], ["Ga", 0.1667, 0.3333, 0.2312], ["Ga", 0.3333, 0.6667, 0.2312], ["Ga", 0.3333, 0.1667, 0.2312], ["Ga", 0.5, 0.5, 0.2312], ["Ga", 0.6667, 0.8333, 0.2312], ["Ga", 0.5, 0.0, 0.2312], ["Ga", 0.6667, 0.3333, 0.2312], ["Ga", 0.8333, 0.6667, 0.2312], ["Ga", 0.8333, 0.1667, 0.2312], ["N", 0.1667, 0.6667, 0.2455], ["N", 0.3333, 1.0, 0.2455], ["N", 0.1667, 0.1667, 0.2455], ["N", 0.3333, 0.5, 0.2455], ["N", 0.5, 0.8333, 0.2455], ["N", 0.5, 0.3333, 0.2455], ["N", 0.6667, 0.6667, 0.2455], ["N", 0.8333, 1.0, 0.2455], ["N", 0.6667, 0.1667, 0.2455], ["N", 0.8333, 0.5, 0.2455], ["N", 0.0, 0.8333, 0.2455], ["N", 1.0, 0.3333, 0.2455], ["H", 0.3333, 1.0, 0.2682], ["H", 0.1667, 0.1667, 0.2682], ["H", 0.3333, 0.5, 0.2682], ["H", 0.5, 0.8333, 0.2682], ["H", 0.6667, 0.6667, 0.2682], ["H", 0.6667, 0.1667, 0.2682], ["H", 0.8333, 0.5, 0.2682], ["H", 0.0, 0.8333, 0.2682], ["H", 1.0, 0.3333, 0.2682], ["N", 0.1671, 0.835, 0.6657], ["Sc", 0.4845, 0.6768, 0.6902], ["N", 0.0207, 0.4423, 0.9081], ["O", 0.0681, 0.4244, 0.8474], ["O", 0.5838, 0.3786, 0.8409], ["O", 0.6193, 0.0942, 0.9014], ["O", 0.1118, 0.499, 0.781], ["O", 0.9988, 0.4889, 0.6638], ["N", 0.8467, 0.4933, 0.7116], ["O", 0.6577, 0.3099, 0.6656], ["O", 0.2019, 0.2297, 0.7345], ["N", 0.1897, 0.2686, 0.9072], ["N", 0.4365, 0.65, 0.7739], ["Hf", 0.3911, 0.3621, 0.9263], ["Sc", 0.9614, 0.3251, 0.8094], ["Sc", 0.8398, 0.9444, 0.8773], ["O", 0.6716, 0.1669, 0.7163], ["O", 0.0254, 0.8549, 0.7164], ["Hf", 0.3708, 0.2337, 0.7609], ["O", 0.997, 0.3365, 0.7153], ["N", 0.829, 0.1529, 0.9525], ["Sc", 0.0151, 0.1335, 0.9336], ["O", 0.3692, 0.5434, 0.9109], ["O", 0.1696, 0.7032, 0.8452], ["Hf", 0.8333, 0.8301, 0.6914], ["Sc", 0.0676, 0.2704, 0.8691], ["Hf", 0.8249, 0.326, 0.6881], ["Sc", 0.389, 0.3564, 0.8357], ["O", 0.852, 0.6881, 0.6656], ["N", 0.8415, 0.6897, 0.9531], ["O", 0.1386, 0.6273, 0.7159], ["Hf", 0.6619, 0.6728, 0.9384], ["Hf", 0.1026, 0.6702, 0.8015], ["O", 0.2341, 0.0549, 0.7822], ["Hf", 0.6915, 0.4871, 0.7367], ["O", 0.7404, 0.6912, 0.7266], ["O", 0.8348, 0.9982, 0.7139], ["Sc", 0.1749, 0.8905, 0.7531], ["O", 0.0075, 0.678, 0.7607], ["Hf", 0.4516, 0.8217, 0.7589], ["N", 0.7489, 0.788, 0.8038], ["Sc", 0.1029, 0.0266, 0.8199], ["O", 0.6813, 0.3366, 0.9254], ["Hf", 0.6828, 0.1106, 0.8564], ["O", 0.504, 0.5168, 0.9607], ["O", 0.3156, 0.0334, 0.7223], ["Sc", 0.2755, 0.4664, 0.7626], ["Hf", 0.983, 0.1393, 0.7393], ["N", 0.3814, 0.2156, 0.9554], ["Sc", 0.981, 0.4911, 0.7447], ["O", 0.4789, 0.9861, 0.8452], ["Hf", 0.1868, 0.4711, 0.932], ["Sc", 0.6656, 0.996, 0.69], ["O", 0.6207, 0.9662, 0.7784], ["Sc", 0.861, 0.7671, 0.7685], ["O", 0.4405, 0.2639, 0.8933], ["O", 0.3233, 0.6459, 0.6644], ["O", 0.0229, 0.8123, 0.8038], ["O", 0.0198, 0.9899, 0.9602], ["Hf", 0.0242, 0.8294, 0.932], ["O", 0.9487, 0.9026, 0.8487], ["O", 0.9718, 0.1513, 0.8252], ["O", 0.3365, 0.1745, 0.6678], ["Sc", 0.4997, 0.1595, 0.6941], ["Hf", 0.6609, 0.416, 0.8849], ["N", 0.371, 0.3771, 0.7901], ["Hf", 0.7151, 0.3912, 0.8069], ["O", 0.0056, 0.9895, 0.6664], ["O", 0.4741, 0.5678, 0.8428], ["N", 0.4971, 0.3323, 0.7224], ["O", 0.8184, 0.1625, 0.6644], ["O", 0.0164, 0.9732, 0.9043], ["Hf", 0.1722, 0.9876, 0.6866], ["N", 0.8774, 0.1354, 0.891], ["O", 0.9526, 0.9871, 0.7703], ["Sc", 0.3005, 0.8086, 0.9354], ["O", 0.3964, 0.7932, 0.8949], ["Hf", 0.3523, 0.3542, 0.6947], ["O", 0.1855, 0.3364, 0.6668], ["N", 0.2546, 0.6328, 0.9598], ["N", 0.3288, 0.5056, 0.7161], ["O", 0.8361, 0.601, 0.8739], ["Sc", 0.6976, 0.1716, 0.7647], ["Hf", 0.8028, 0.0011, 0.8017], ["Sc", 0.8652, 0.713, 0.8329], ["O", 0.6707, 0.8092, 0.9034], ["N", 0.6701, 0.826, 0.6683], ["Hf", 0.2927, 0.8761, 0.8699], ["O", 0.1614, 0.837, 0.9609], ["Hf", 0.5584, 0.6114, 0.7998], ["O", 0.5159, 0.1951, 0.782], ["Sc", 0.3868, 0.023, 0.8088], ["O", 0.4897, 0.5032, 0.6675], ["N", 0.2956, 0.8412, 0.7803], ["Sc", 0.482, 0.1383, 0.9288], ["Sc", 0.6459, 0.9689, 0.9331], ["O", 0.1028, 0.7366, 0.9007], ["O", 0.1492, 0.3179, 0.9612], ["N", 0.8938, 0.1954, 0.7698], ["Sc", 0.007, 0.6667, 0.6895], ["O", 0.2029, 0.2147, 0.849], ["N", 0.9108, 0.5305, 0.8217], ["Sc", 0.483, 0.6793, 0.8813], ["O", 0.5874, 0.531, 0.9047], ["O", 0.7797, 0.381, 0.7633], ["Hf", 0.1686, 0.4941, 0.6906], ["O", 0.5095, 0.8396, 0.7165], ["Sc", 0.2253, 0.1079, 0.8852], ["Hf", 0.8264, 0.2736, 0.9159], ["O", 0.7108, 0.9522, 0.8446], ["N", 0.6879, 0.5428, 0.7814], ["O", 0.789, 0.3355, 0.8725], ["N", 0.4834, 0.9757, 0.9547], ["O", 0.3002, 0.9873, 0.9073], ["N", 0.2544, 0.0105, 0.8443], ["Hf", 0.9979, 0.5457, 0.8701], ["O", 0.6526, 0.8257, 0.9612], ["O", 0.5119, 0.0166, 0.667], ["N", 0.741, 0.2125, 0.8154]]}, "definitions": "The barrier for holes is the channel's valence edge less the insulator's, and that for electrons is the insulator's conduction edge less the channel's. By our own rule, the glass's valence edge passes over one filled level for every 20 anions, which in oxides usually puts it 0.2 to 0.7 eV under the highest, and with nitrogen can put it further. Its conduction edge passes over up to as many empty levels that are spread over fewer than ten atoms.", "run_times": ["r²SCAN and HSE06 on the channel's crystal (4 atoms): 11 s on 16 vCPUs (Intel Xeon).", "melt, quench and vibrations of the glass with PET-MAD, 6 runs (106 atoms): 1,974 to 2,204 s each on 4 vCPUs (AMD EPYC).", "r²SCAN relaxation of the glass in the DFT code, 6 runs (106 atoms): 288 to 618 s each on 16 vCPUs (Intel Xeon).", "levels of the glass in the DFT code, once with HSE06 and twice with dielectric-dependent PBE0, 6 runs (106 atoms): 526 to 1,512 s each on 16 vCPUs (Intel Xeon).", "melt and quench of the insulator on the channel with PET-MAD, 10 runs (287 atoms): 548 to 1,653 s each on 16 vCPUs (AMD EPYC, Intel Xeon).", "r²SCAN relaxation of the stack in the DFT code, 10 runs (377 atoms): 414 to 1,389 s each on 16 vCPUs (Intel Xeon)."]}